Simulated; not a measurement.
{"formula": "AgCuVO4", "space_group": "Pnma", "property": "lattice thermal conductivity", "of": {"temperature_K": 600}, "method": {"name": "the phonons' Boltzmann equation with three-phonon, four-phonon and isotope scattering but none by spins, and wave-like tunnelling between branches, on forces from r²SCAN", "program": "The DFT code, phono3py 4.13 and FourPhonon 1.3, with our own scripts for the force constants", "known_error": "In our tests near 300 K, some in PBEsol, crystals that were too anharmonic for this method or had imaginary modes came out at 0.3 to 4 times the measured value."}, "notes": ["The crystal is taken as perfectly ordered, and any mixing of its elements on one kind of site, as in a solid solution, would usually lower the conductivity, and greatly if their masses differ widely.", "Wavevectors q are in the reciprocal axes of the conventional cell.", "The remaining notes are on the crystal's structure and ground state.", "r²SCAN binds monovalent Cu in oxides too weakly against divalent Cu and the metal, by about 0.1 eV for each Cu atom in our test against measurement. So it makes Cu₂O unstable against CuO and Cu, though the real one is stable.", "r²SCAN can choose the wrong magnetic order, or give one to a crystal that really has none."], "caution": "Some of these results are doubtful; see the notes after them.", "structure": {"cell": {"a": 9.169, "b": 6.763, "c": 5.381}, "sites": [["Ag", "4c", 0.1385, 0.25, 0.4799], ["Cu", "4a", 0, 0, 0], ["V", "4c", 0.31, 0.25, 0.9369], ["O", "4c", 0.1132, 0.25, 0.9222], ["O", "4c", 0.3716, 0.25, 0.2305], ["O", "8d", 0.1247, 0.5483, 0.2792]], "relaxed_in": "r²SCAN", "starting_structure": "a calculated one from the Materials Project"}, "values": {"conductivity_W_per_m_K": null}, "ground_state": {"method": "r²SCAN", "program": "dft", "energy_above_hull_meV_per_atom": 11, "magnetic_order": "antiferromagnetic"}, "notes_on_the_results": {"notes": ["The conductivity isn't settled, since at 600 K the calculated widths of its phonons are on average 9.7% of their frequencies, and we trust this perturbation theory only up to 8%. Without four-phonon scattering, whose calculated rates are unsure once they are so high, the mean width would be 6.1%. The fitted force constants give no imaginary phonon.", "The solution itself came to 1.11 W/(m K), as a mean over directions. That and the figures below may be far off, and count as no values. In our tests, crystals that were too anharmonic mostly came out at 0.4 to 0.9 times their measured conductivities, but CuI at 4 times. The force constants were fitted to the forces in 26 randomly displaced supercells, with Born charges found by perturbation theory with PBEsol+U, on the crystal as relaxed in that, with a U of 7 eV on Cu and 2.4 eV on V.", "By direction, the solution came to 1.12 W/(m K) along a, 1.19 along b and 1.01 along c.", "The forces are those of the antiferromagnetic state that was calculated, at 0 K. Its spins then have less symmetry than the crystal, so the fit averages the force constants over their domains, and misses the harmonic forces by 0.2%. Heat that the spins carry is left out, and so is their scattering of phonons. That scattering would lower the lattice's part, above all where the spins are disordered. In our test at 300 K, MnF₂, MnO and MnTe, and NiO and Fe₂O₃ with a U, came out at 0.7 to 1.4 times their measured conductivities, but Cr₂O₃ at 3.4 times.", "The heat capacity is 3.22 MJ/(m³ K). In displacements as large as classical thermal motion's, the cubic forces are 24% of the harmonic ones. The strongest bonds set that figure, which says little of a loosely held atom. Over all the modes, most of which carry little heat, the phonons' widths are on average 9.7% of their frequencies, and would be 6.1% without four-phonon scattering. Four-phonon collisions make 32% of the scattering of those that carry the heat.", "Half of the heat is carried by phonons below 50 cm⁻¹, and nine tenths below 372, in a spectrum that reaches 908 and whose widest gap runs from 463 to 641. Half is carried by free paths of over 1.9 nm, in modes that hold 1.1% of the heat capacity. Half is carried by phonons that are faster than 1.9 km/s, and half by those that live longer than 1.1 ps. These medians follow whichever modes still carry the heat, so more scattering can raise them.", "By frequency, in steps of 100 cm⁻¹ from zero, the shares of the heat are 66, 13, 8, 4, 1, 0 and 4%, with 4% above 700. By branch, counted from the lowest at each wavevector, the first 6 carry 14, 27, 12, 2, 2 and 1%, and the other 78 together 43%.", "These are the 8 modes with the largest shares of the heat on this mesh of 175 wavevectors, each with its number of equivalent wavevectors, its frequency, speed and lifetime, and their joint share: branch 3 at q = (1/5, 0, 0), ×2, 36 cm⁻¹, 4.4 km/s, 7.1 ps, 5.4%; branch 2 at q = (1/5, 0, 1/7), ×4, 29 cm⁻¹, 2.4 km/s, 8.1 ps, 3.7%; branch 2 at q = (1/5, 1/5, 0), ×4, 32 cm⁻¹, 2.5 km/s, 6.0 ps, 3.4%; branch 2 at q = (0, 1/5, 1/7), ×4, 34 cm⁻¹, 2.5 km/s, 6.1 ps, 3.4%; branch 2 at q = (0, 1/5, 0), ×2, 24 cm⁻¹, 2.2 km/s, 9.5 ps, 2.8%; branch 2 at q = (1/5, 1/5, 1/7), ×8, 39 cm⁻¹, 2.4 km/s, 2.9 ps, 2.5%; branch 3 at q = (0, 1/5, 0), ×2, 48 cm⁻¹, 3.9 km/s, 2.9 ps, 2.5%; branch 1 at q = (1/5, 0, 0), ×2, 17 cm⁻¹, 2.2 km/s, 13 ps, 2.5%. The modes nearest Γ also stand for the longer waves that the mesh misses, so their shares, and those of the lowest frequencies, depend on the mesh. The four-phonon rates are sampled at random, so the lifetime and share of a mode that is scattered mostly that way can be far off.", "It would be 29% higher without four-phonon scattering, the same with one isotope of each element, and the same by relaxation times, which treat every collision as resisting the flow. Tunnelling between modes gives 53% of it, or 0.59 W/(m K), which is left out of the shares of the heat above. Our own correction for the longest sound waves, which phono3py's mesh samples poorly, gives 7% of the conductivity. In grains of 100 nm, whose walls scatter every phonon, it is 1.07 W/(m K), or 96% as much. That includes 0.59 W/(m K) of tunnelling, which was calculated again with the walls' scattering added to the modes' widths. Of the heat in those grains, tunnelling aside, half is carried below 54 cm⁻¹ and nine tenths below 393, and the lowest three branches carry 49%. With tunnelling, the conductivity within such a grain is 1.07 W/(m K) along a, 1.15 along b and 0.98 along c. Tunnelling isn't calculated again for the mean values without four-phonon scattering and with one isotope of each element, but is held at 0.59 W/(m K).", "By the fitted force constants, the lowest optical mode at Γ is 51 cm⁻¹, with 49% of its kinetic energy on Ag, 39% on Cu and 11% on O; and the lowest mode of the waves that double the cell, at q = (1/2, 0, 1/2), is 32 cm⁻¹, moving the atoms mostly along b, with 41% of its kinetic energy on Cu, 32% on Ag and 17% on O. Under 40 cm⁻¹ the fit can be off by tens of cm⁻¹, and can hide a weak instability. A mode can be low because its atoms are heavy, so these shares needn't show which atom is held most loosely.", "At 600 K its phonons are strongly damped. Heat then also shifts their frequencies, which is left out, and can change the value by a third or more.", "A separate calculation of its harmonic spectrum, by frozen waves, found no imaginary mode at its own wavevectors.", "The remaining notes are on the crystal's structure and ground state.", "Without a U, the gap in r²SCAN of a compound with moments on an open d shell can be several times too narrow."]}, "run_times": {"this_property": ["Drawing of randomly displaced supercells: 4 s on 4 vCPUs (Intel Xeon).", "r²SCAN single point, 30 runs (spin-polarised): from 1.8 min (168 atoms, 4 k-points) to 16 min (280 atoms, 9 k-points) on 16 vCPUs (AMD EPYC), summing to 2.4 h.", "PBEsol+U single point, 2 runs (56 atoms, 16 k-points, spin-polarised): 1.7 to 1.8 min each on 4 vCPUs (AMD EPYC).", "PBEsol+U single point (56 atoms, 60 k-points, spin-polarised): 1.7 min on 16 vCPUs (AMD EPYC).", "PBEsol+U search for the lowest filling of the orbitals (56 atoms, 4 k-points, spin-polarised, light settings): 2.5 min on 4 vCPUs (AMD EPYC).", "PBEsol+U relaxation (56 atoms, 16 k-points, spin-polarised, 7 steps): 81 s on 16 vCPUs (AMD EPYC).", "PBEsol+U single point with band energies, 2 runs (56 atoms, 60 k-points, spin-polarised): 1.9 min (bands at 13 k-points) and 3.0 min (bands at 41 k-points) on 16 vCPUs (AMD EPYC).", "PBEsol+U DFPT permittivity and Born charges with their ground state (56 atoms, 54 k-points, 96-point k-mesh for the field's response in a reduced basis, spin-polarised): 40 min on 32 vCPUs (Intel Xeon).", "phono3py and FourPhonon, phonon Boltzmann transport with three-phonon scattering and randomly sampled four-phonon processes, after a fit of force constants to given forces (28 atoms, 175 three-phonon q-points): 6.3 min on 16 vCPUs (AMD EPYC).", "Together these used 63 vCPU-hours."]}}